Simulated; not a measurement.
{"formula": "Ti6CoZn5", "space_group": "Immm", "property": "plasma frequency and Fermi velocity", "method": {"name": "r²SCAN", "program": "The DFT code and BoltzTraP2 26.3.1", "known_error": "In our tests on 28 metals, its plasma frequencies missed the measured ones by 13% in the median and were mostly too high, most of all in the magnets Fe and FeSn, at 1.7 and 2.6 times the measured."}, "notes": ["BoltzTraP2 interpolated the bands from 3596 irreducible k-points. The sums over the Fermi surface are at 300 K, without spin–orbit coupling. The plasma frequency is Drude's, unscreened. All electrons are taken to have one mean free path λ, which isn't calculated. Correlations that make electrons heavier are left out.", "These are the figures of the magnetic order that is given, and can change much with that order.", "The remaining notes are on the crystal's structure and ground state.", "r²SCAN puts the magnetic metals Cr, Fe and Co too low in energy beside many of their compounds, so one that has been made can seem unstable, most of all where that element is among its competing phases.", "r²SCAN can give a metal moments that are too large, or that the real one lacks, and can choose the wrong order."], "caution": "The crystal's structure or ground state is in some doubt; see the notes after the results.", "structure": {"cell": {"a": 4.395, "b": 6.238, "c": 13.138}, "sites": [["Ti", "4g", 0, 0.2388, 0], ["Ti", "8l", 0, 0.2562, 0.3374], ["Co", "2b", 0, 0.5, 0.5], ["Zn", "2c", 0.5, 0.5, 0], ["Zn", "4i", 0, 0, 0.17], ["Zn", "4j", 0.5, 0, 0.3333]], "relaxed_in": "r²SCAN", "starting_structure": "a calculated one from the Alexandria database"}, "values": {"plasma_frequency_eV": 1.6, "rms_fermi_velocity_1e5_m_per_s": 1.93, "resistivity_times_mean_free_path_1e-16_ohm_m2": 40.1, "lowest_plasma_frequency_eV": 1.4, "highest_plasma_frequency_eV": 1.88, "resistivity_times_mean_free_path_along_best_axis_1e-16_ohm_m2": 30.8, "resistivity_times_mean_free_path_along_worst_axis_1e-16_ohm_m2": 52.2}, "ground_state": {"method": "r²SCAN", "program": "dft", "energy_above_hull_meV_per_atom": 41, "magnetic_order": "antiferromagnetic"}, "notes_on_the_results": {"notes": ["The plasma frequency is 1.88 eV along a, 1.49 along c and 1.40 along b, with a root mean square of 1.60. On their own k-mesh, these sums have 0.40 states per eV and atom at the Fermi level.", "The resistivity times λ is 30.8 × 10⁻¹⁶ Ω m² along a, 43.3 along c and 52.2 along b, with a harmonic mean of 40.1.", "The remaining notes are on the crystal's structure and ground state.", "In its magnetic order, a distortion strains the crystal by up to 0.2% and shifts atoms by up to 0.03 Å, which is averaged out in the structure that is given."]}, "run_times": {"this_property": ["r²SCAN single point with band energies, 18 runs (24 atoms, 288 k-points, spin-polarised): from 74 s (bands at 64 k-points) to 3.8 min (bands at 320 k-points) on 16 vCPUs (AMD EPYC), summing to 44 min.", "BoltzTraP2, band interpolation and Boltzmann transport, 4 runs (24 atoms): from 5 s (24 bands, 64 irreducible k-points) to 13 s (26 bands, 1,171 irreducible k-points) on 4 vCPUs (AMD EPYC), summing to 31 s.", "BoltzTraP2, band interpolation and Boltzmann transport (24 atoms, 26 bands, 3,596 irreducible k-points): 46 s on 32 vCPUs (AMD EPYC).", "Together these used 12 vCPU-hours."]}}